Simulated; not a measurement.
{"formula": "CaLaMnSnO6", "space_group": "P1", "property": "Mössbauer parameters", "of": {"nucleus": "119Sn"}, "method": {"name": "r²SCAN", "program": "dft", "known_error": "In our tests its isomer shifts missed 27 measured ones by 0.12 mm/s on average, and its splittings were typically a quarter off, and too large for tin(II)."}, "notes": ["The parameters are for atoms at rest. Velocities are for the γ ray of 23.87 keV. They are calculated without the U, on the structure and in the magnetic order that r²SCAN+U gave. The splitting has the sign of eQVzz, for the excited level's tabulated quadrupole moment Q of −132 mb (Stone, IAEA, INDC(NDS)-0833, 2021). A site's number counts its element's sites in the structure's order.", "The hyperfine field rests on the calculated magnetic order, leaves out its orbital and dipolar parts, and isn't given as a value. At Sb in Pd₂MnSb it was 15% too large (Phys. Rev. C 13, OSTI 7362589).", "The isomer shift is against CaSnO₃ or SnO₂, from the density at the nucleus by a straight line that is fitted to the measured shifts of 27 sites. How well it ranks similar crystals hasn't been tested.", "Spin–orbit coupling is left out, which can move the gradients at and beside Sn. In our tests it moved some heavy elements' by next to nothing, and Bi's in Bi₂Se₃ by over half.", "The gradients are those of the magnetic state, whose order, uneven filling of the orbitals or slight distortion can give a site a gradient or an asymmetry that the structure's symmetry forbids.", "The remaining notes are on the crystal's structure and ground state.", "In our tests on oxides, the gap in r²SCAN with a U missed measured ones by 0.5 eV on average, and was about as often too wide as too narrow.", "r²SCAN+U can choose the wrong magnetic order, or give one to a crystal that really has none.", "With a U, an order of the d orbitals can distort a crystal far more than it really does."], "caution": "The crystal's structure or ground state is in some doubt; see the notes after the results.", "values": {"sites": {"Sn1": {"isomer_shift_mm_per_s": 0.19, "quadrupole_splitting_mm_per_s": 0.69, "Vzz_1e21_V_per_m2": -8.19, "asymmetry": 0.31, "Vzz_axis": "towards a neighbouring O", "contact_hyperfine_field_T": null}, "Sn2": {"isomer_shift_mm_per_s": 0.19, "quadrupole_splitting_mm_per_s": 0.76, "Vzz_1e21_V_per_m2": -9.17, "asymmetry": 0.18, "Vzz_axis": "towards a neighbouring O", "contact_hyperfine_field_T": null}}, "mean_isomer_shift_mm_per_s": 0.19}, "structure": {"cell": {"a": 5.617, "b": 5.745, "c": 7.746, "alpha": 89.4, "beta": 89.52, "gamma": 86.14}, "sites": [["Ca", "1a", 0, 0, 0], ["Ca", "1a", 0.4891, 0.6028, 0.4982], ["La", "1a", 0.0069, 0.0951, 0.5012], ["La", "1a", 0.5189, 0.509, 0.0011], ["Mn", "1a", 0.0059, 0.5537, 0.2522], ["Mn", "1a", 0.5034, 0.0508, 0.7513], ["Sn", "1a", 0.0071, 0.5519, 0.7503], ["Sn", "1a", 0.5038, 0.0496, 0.2492], ["O", "1a", 0.0918, 0.5827, 0.0099], ["O", "1a", 0.2028, 0.8294, 0.7036], ["O", "1a", 0.2211, 0.8563, 0.2945], ["O", "1a", 0.2945, 0.3574, 0.2977], ["O", "1a", 0.314, 0.3401, 0.6999], ["O", "1a", 0.409, 0.0797, 0.9912], ["O", "1a", 0.589, 0.0175, 0.5094], ["O", "1a", 0.7061, 0.7706, 0.8011], ["O", "1a", 0.7149, 0.7445, 0.2088], ["O", "1a", 0.7893, 0.2393, 0.2022], ["O", "1a", 0.8164, 0.2696, 0.8008], ["O", "1a", 0.9098, 0.5251, 0.4929]], "relaxed_in": "r²SCAN+U (U = 1.7 eV on Mn)", "starting_structure": "a calculated one from the Alexandria database"}, "ground_state": {"method": "r²SCAN+U", "program": "dft", "energy_above_hull_meV_per_atom": 40, "magnetic_order": "ferromagnetic", "kind_of_order_is_decided_in_this_method": false}, "notes_on_the_results": {"notes": ["At Sn1 the calculation gives a contact hyperfine field of +40.8 T, counted as positive along the crystal's net spin moment.", "At Sn2 the calculation gives a contact hyperfine field of +40.4 T, counted as positive along the crystal's net spin moment.", "By Löwdin's projections, Sn1's valence shell holds 0.80 s and 1.54 p electrons, of which the p orbital along the axis of Vzz holds 0.52 electrons, and the two across it 0.51 each on average; Sn2's valence shell holds 0.79 s and 1.54 p electrons, of which the p orbital along the axis of Vzz holds 0.52 electrons, and the two across it 0.51 each on average. These counts move charge from anions to cations, so they compare only between sites with like neighbours, and to about 0.03 electron. In our tests an imbalance of under 0.2 electron followed the gradient poorly. In a few test crystals an s electron was worth about +3.6 mm/s of shift, and a p electron −0.4.", "The remaining notes are on the crystal's structure and ground state.", "The crystal's relaxation began in space group Pc with 20 atoms in the primitive cell, and didn't keep that symmetry.", "The magnetic order is undecided, since an order that lay near or below parallel spins in rougher runs has no final run on this structure.", "The gap depends on the magnetic order: on the k-points of the final runs in r²SCAN+U, an order with opposed spins at +1.9 meV per Mn has a gap about 0.6 eV wider than the given order's.", "The electrons with a U may settle in several states, and this is the lowest that a search found in this cell."]}, "run_times": {"this_property": ["r²SCAN single point, 3 runs (40 atoms, spin-polarised): from 99 s (3×3×3 k-mesh) to 3.5 min (90 k-points) on 16 vCPUs (AMD EPYC), summing to 7.9 min.", "r²SCAN single point with electric field gradients (40 atoms, 90 k-points, spin-polarised): 3.6 min on 16 vCPUs (AMD EPYC).", "Together these used 3.1 vCPU-hours."]}}